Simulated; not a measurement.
{"formula": "Tl3MnCl5", "space_group": "I4/mcm", "property": "refractive index and optical absorption", "method": {"name": "r²SCAN+U+rVV10 by independent particles, moved to HSE06's gap, without excitons, local fields, phonons or spin–orbit coupling", "program": "dft", "known_error": "We have no test on magnets, and in our tests on 54 other crystals with direct gaps over 1.2 eV, it missed the refractive index measured below the gap by 3% on average."}, "notes": ["In a magnet one shift for all transitions is crude, and those within an ion's own shell, which colour many such crystals, are missing. If p, d or f levels of Tl form a band edge, spin–orbit coupling mixes them, which can shrink the spread between polarisations.", "Spin–orbit coupling, which is left out, narrows the band gap by an estimated 0.26 eV, and may move the onsets by as much.", "The onsets share the error of HSE06's gap. In our tests on 44 magnetic insulators of 3d metals, HSE06 missed the measured gap, mostly an edge of absorption, by 0.7 eV on average, and was usually too wide.", "Coordinates of k are in the reciprocal axes of the conventional cell.", "The remaining notes are on the crystal's structure and ground state.", "In our tests on five chlorides and bromides, the gap in r²SCAN with a U was up to 1.5 eV too narrow.", "With spin–orbit coupling a gap in r²SCAN+U+rVV10 is usually too narrow, so it needn't be nearer the real one than the gap without.", "r²SCAN+U+rVV10 can choose the wrong magnetic order, or give one to a crystal that really has none."], "values": {"refractive_index_at_long_wavelengths": 2.05, "electronic_permittivity": 4.19, "refractive_index_at_589_nm": 2.12, "refractive_index_at_589_nm_by_polarisation": {"across c": 2.14, "along c": 2.08}, "birefringence_at_long_wavelengths": 0.048, "birefringence_at_589_nm": 0.059, "abbe_number": 20, "onset_of_direct_absorption_at_1_per_μm_eV": 3.93, "onset_above_band_gap_eV": 0.02, "onset_of_direct_absorption_at_10_per_μm_eV": 4.63, "direct_absorption_at_589_nm_per_μm": 0, "efficiency_of_an_ideal_solar_cell_0.5_μm_thick_by_direct_absorption_percent": 0.1}, "structure": {"cell": {"a": 8.175, "c": 14.925}, "sites": [["Tl", "4a", 0, 0, 0.25], ["Tl", "8h", 0.1542, 0.6542, 0], ["Mn", "4b", 0, 0.5, 0.25], ["Cl", "4c", 0, 0, 0], ["Cl", "16l", 0.161, 0.661, 0.347]], "relaxed_in": "r²SCAN+U+rVV10 (U = 1.7 eV on Mn)", "starting_structure": "a calculated one from the Alexandria database"}, "ground_state": {"method": "r²SCAN+U+rVV10", "program": "dft", "energy_above_hull_meV_per_atom": 27, "magnetic_order": "antiferromagnetic"}, "notes_on_the_results": {"notes": ["Every transition is moved up by 0.49 eV, which makes the least direct gap 3.92 eV, as in HSE06. That is also its band gap.", "The transition across r²SCAN+U+rVV10's least direct gap, at the zone-boundary point k = (0, 0, 1), is allowed: its Kane energy 2|p|²/m is 1.03 eV, as a mean over polarisations (1.5 across c and 0.00 along c). That is summed over the 2 transitions within about 0.03 eV of the lowest.", "Some polarisation reaches 1 per μm at 3.92 eV, and at 4.47 eV all of them do, a spread of 0.55 eV. By axis, it is first reached at 3.92 eV across c and 4.47 eV along c.", "Up to 11 eV, the mean ε₂, smoothed by 0.1 eV, has a peak of 7.2 at 6.6 eV."]}, "run_times": {"this_property": ["HSE06 single point with band energies (18 atoms, 16 k-points, bands at 2 k-points, spin-polarised): 59 s on 16 vCPUs (AMD EPYC).", "PBEsol+U single point (18 atoms, 9 k-points, spin-polarised): 21 s on 4 vCPUs (Intel Xeon).", "HSE06 single point (18 atoms, 16 k-points, spin-polarised): 21 s on 16 vCPUs (AMD EPYC).", "r²SCAN+U+rVV10 single point with independent-particle optics (18 atoms, 75 k-points, 188 bands, k·p interpolation between the k-points, spin-polarised): 2.0 min on 16 vCPUs (Intel Xeon).", "r²SCAN+U+rVV10 single point with independent-particle optics (18 atoms, 75 k-points, 1 k-point for the optics, 48 empty bands, spin-polarised): 54 s on 16 vCPUs (AMD EPYC).", "Together these used 70 vCPU-minutes."]}}